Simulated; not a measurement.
{"formula": "LaMgAuTe3", "space_group": "P2_1/m", "property": "orbital make-up of the electronic states", "method": {"name": "r²SCAN+rVV10, with Löwdin's projections of the states", "program": "our DFT code", "known_error": "In our tests on 61 crystals, our DFT code and VASP agreed within 0.05 eV on a centre and 1 point on a share nine times in ten, but another choice of orbitals often changes a share by 10 to 60% of itself, and typically moves a centre by 0.1 eV, or by 0.3 for an early metal's d and 0.7 for a metal's p."}, "notes": ["Our DFT code projects the states on free atoms' orbitals, made orthogonal by Löwdin's method, and our own script averages over energy, so counts and shares are approximate.", "A shell's centre is the mean energy of the middle 80% of its filled states, over all its element's atoms, and its marks are the means around their 10% and 90% points. Its count includes its share of the bonds, so a formally empty shell has one too.", "Energies are from the valence-band top, and states are counted down to −12 eV, or −17 for La 5d, Te 5s and Te 5p. A shell may have gaps between its marks, so its centre is a mean and needn't be a level. Weight in a distant band can pull a mark far out, and the centre too.", "The shares of the highest filled and the lowest empty state are means over any states that are degenerate with them. Those within 0.3 eV can differ, since a flatter band nearby can outweigh that state.", "The rest of the states lies in shells that aren't named, such as most elements' outer s, or in no orbital, as between the atoms. Most metals' empty p shells aren't projected on, so their neighbours' counts and shares take in part of that weight.", "The d shell of La is wide enough to take in part of the neighbours' states, so its weight in the filled states can be too high.", "The f shell of La is empty in the free atom, so its count is mixed in from other states, and its weight in the filled states depends much on the projection.", "r²SCAN puts the empty f levels of La too low, so their share of the lowest empty states can be too high.", "These states are calculated without spin–orbit coupling, which would split Au 5d and Te 5p, and could mix or swap the make-up of the band edges.", "The remaining notes are on the crystal's structure and ground state.", "The ground state's two gaps alone don't show whether spin–orbit coupling has inverted the bands.", "Without spin–orbit coupling, a narrow gap in r²SCAN+rVV10 of a compound of Sb, Te, Hg or Tl can be too wide as well as too narrow."], "structure": {"cell": {"a": 8.29, "b": 4.287, "c": 9.812, "beta": 100.94}, "sites": [["La", "2e", 0.1874, 0.25, 0.267], ["Mg", "2e", 0.6606, 0.25, 0.1538], ["Au", "2e", 0.0791, 0.25, 0.5793], ["Te", "2e", 0.0931, 0.25, 0.8637], ["Te", "2e", 0.5826, 0.25, 0.8524], ["Te", "2e", 0.714, 0.25, 0.4707]], "relaxed_in": "r²SCAN+rVV10", "starting_structure": "a calculated one from the Alexandria database"}, "values": {"filled_shells": {"La 5d": {"electrons_per_atom": 2.0, "centre_eV": null, "lower_mark_eV": null, "upper_mark_eV": -1.1}, "La 4f": {"electrons_per_atom": 0.2, "centre_eV": -1.7, "lower_mark_eV": -4.9, "upper_mark_eV": -0.6}, "Au 5d": {"electrons_per_atom": 9.7, "centre_eV": -4.48, "lower_mark_eV": -5.7, "upper_mark_eV": -2.3}, "Te 5s": {"electrons_per_atom": 1.8, "centre_eV": -11.15, "lower_mark_eV": -11.8, "upper_mark_eV": -8.6}, "Te 5p": {"electrons_per_atom": 4.7, "centre_eV": -2.59, "lower_mark_eV": -4.9, "upper_mark_eV": -1.0}}, "shares_within_0.3_eV_of_the_valence_band_top_percent": {"Te 5p": 71, "Au 5d": 15, "La 5d": 7, "La 4f": 4, "the rest": 3}, "shares_within_0.3_eV_of_the_conduction_band_bottom_percent": {"La 5d": 34, "Te 5p": 31, "Au 5d": 4, "Te 5s": 3, "La 4f": 3, "the rest": 25}, "shares_of_the_highest_filled_state_percent": {"Te 5p": 75, "Au 5d": 13, "La 5d": 5, "La 4f": 4, "the rest": 2}, "shares_of_the_lowest_empty_state_percent": {"La 5d": 39, "Te 5p": 26, "Te 5s": 4, "Au 5d": 3, "La 4f": 1, "the rest": 27}}, "ground_state": {"method": "r²SCAN+rVV10", "program": "our DFT code", "energy_above_hull_meV_per_atom": 67, "magnetic_order": "none"}, "notes_on_the_results": {"notes": ["Part of La 5d lies far down, among the s bands, which pull its lower mark down to −9.4 eV, and can pull its centre too, which comes out at −3.13 eV, so neither is given as a value."]}, "run_times": {"this_property": ["Our DFT code, r²SCAN+rVV10 single point with density of states (12 atoms, 84 k-points, 546-point k-mesh for the density of states): 42 s on 16 vCPUs (AMD EPYC)."]}}